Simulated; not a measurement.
{"formula": "Ca2PdN", "space_group": "Cmcm", "property": "plasma frequency and Fermi velocity", "method": {"name": "r²SCAN", "program": "The DFT code and BoltzTraP2 26.3.1", "known_error": "In our tests on 28 metals, its plasma frequencies missed the measured ones by 13% in the median and were mostly too high, most of all in the magnets Fe and FeSn, at 1.7 and 2.6 times the measured."}, "notes": ["BoltzTraP2 interpolated the bands from 611 irreducible k-points. The sums over the Fermi surface are at 300 K, without spin–orbit coupling. The plasma frequency is Drude's, unscreened. All electrons are taken to have one mean free path λ, which isn't calculated. Correlations that make electrons heavier are left out."], "values": {"plasma_frequency_eV": 2.85, "rms_fermi_velocity_1e5_m_per_s": 5.68, "resistivity_times_mean_free_path_1e-16_ohm_m2": 36.2, "lowest_plasma_frequency_eV": 0.9, "highest_plasma_frequency_eV": 3.67, "resistivity_times_mean_free_path_along_best_axis_1e-16_ohm_m2": 23.4, "resistivity_times_mean_free_path_along_worst_axis_1e-16_ohm_m2": 295}, "structure": {"cell": {"a": 3.512, "b": 17.788, "c": 4.846}, "sites": [["Ca", "4c", 0, 0.1009, 0.25], ["Ca", "4c", 0, 0.2852, 0.25], ["Pd", "4c", 0, 0.4658, 0.25], ["N", "4c", 0, 0.6917, 0.25]], "relaxed_in": "r²SCAN", "starting_structure": "a calculated one from the Alexandria database"}, "ground_state": {"method": "r²SCAN", "program": "dft", "energy_above_hull_meV_per_atom": 117, "magnetic_order": "none"}, "notes_on_the_results": {"notes": ["The plasma frequency is 3.67 eV along a, 3.19 along c and 0.90 along b, with a root mean square of 2.85. On their own k-mesh, these sums have 0.18 states per eV and atom at the Fermi level.", "The resistivity times λ is 23.4 × 10⁻¹⁶ Ω m² along c, 27.2 along a and 295 along b, with a harmonic mean of 36.2."]}, "run_times": {"this_property": ["r²SCAN single point with band energies (8 atoms, 336 k-points, bands at 98 k-points): 24 s on 4 vCPUs (Intel Xeon).", "r²SCAN single point with band energies, 4 runs (8 atoms, 336 k-points): from 6 s (bands at 252 k-points) to 18 s (bands at 320 k-points) on 16 vCPUs, summing to 43 s.", "BoltzTraP2, band interpolation and Boltzmann transport, 3 runs (8 atoms, 3 bands): from 4 s (98 irreducible k-points) to 4 s (611 irreducible k-points) on 4 vCPUs (AMD EPYC), summing to 12 s.", "Together these used 14 vCPU-minutes."]}}